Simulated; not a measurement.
{"formula": "SrIrBN", "space_group": "P4/nmm", "property": "optical response and colour of a metal", "method": {"name": "r²SCAN", "program": "dft", "known_error": "In our tests on 21 metals, its reflectance near 633 nm missed the measured one by 4 percentage points in the median, but by 19 to 28 in copper, TiN and AuAl₂, and in an earlier test by 38 in VN."}, "notes": ["The spectrum is that of independent particles, without local fields or spin–orbit coupling. The free electrons' damping isn't calculated, but taken as 0.1 eV. The transitions between bands are smeared by 0.1 eV, and their lifetimes, which would smooth peaks and dips, are left out.", "The lowest plasmon is taken as the first energy at which ε₁ rises through zero with an ε₂ under 2, or under 5 if that zero is sharp. The strongest peak of energy loss can lie far higher."], "structure": {"origin_choice": 2, "cell": {"a": 3.773, "c": 8.056}, "sites": [["Sr", "2c", 0.25, 0.25, 0.3397], ["Ir", "2a", 0.75, 0.25, 0], ["B", "2c", 0.25, 0.25, 0.8389], ["N", "2c", 0.25, 0.25, 0.6666]], "relaxed_in": "r²SCAN", "starting_structure": "a calculated one from the Alexandria database"}, "values": {"unscreened_plasma_energy_of_free_electrons_eV": 5.22, "least_unscreened_plasma_energy_over_polarisations_eV": 0.44, "polarisation_of_plasmon_and_onset": "across c", "lowest_plasmon_eV": 3.19, "interband_onset_eV": null, "width_of_clear_window_above_plasmon_eV": 0.0, "reflectance_percent": {"450 nm": 50, "550 nm": 58, "633 nm": 51, "650 nm": 50}, "permittivity_at_633_nm": {"ε1": 1.1, "ε2": 11}, "dip_in_reflectance": {"wavelength_nm": 660, "reflectance_percent": 50}, "interband_ε2": {"0.5 eV": 14, "0.75 eV": 8.0, "1 eV": 7.1, "1.25 eV": 8.4, "1.5 eV": 8.7, "2 eV": 11, "3 eV": 5.7, "5 eV": 5.5}, "colour_CIELAB": {"L*": 80, "a*": -6, "b*": 6, "C*": 9}, "sunlight_absorbed_by_an_opaque_piece_percent": 41, "daylight_through_a_10_nm_film_percent": 37, "width_of_hyperbolic_range_eV": 1.46, "absorption_of_a_small_sphere_in_water_um2_per_um3": {"400 to 700 nm": 37, "700 to 1350 nm": 4.8}, "mean_interband_ε2_from_800_to_2500_nm": 8.6}, "ground_state": {"method": "r²SCAN", "program": "dft", "energy_above_hull_meV_per_atom": 75, "magnetic_order": "none"}, "notes_on_the_results": {"notes": ["A reflectance is a flat surface's at normal incidence, and the colour is that of its mirror reflection in daylight. They and ε are means over polarisations. The film is free-standing, and the sunlight is AM1.5G. The sphere is far smaller than the wavelength, and a value for a range is a mean over photon energy. The dip is the lowest clear local minimum from 390 to 750 nm, and its place is only rough.", "The crystal is so anisotropic that the film is calculated from the whole tensor of ε, and not from its mean. The film's value is the daylight that passes through flat grains which are much wider than the wavelength, averaged over all their orientations, for unpolarised light that falls face on. A single crystal 10 nm thick would pass 34 to 45%, depending on its orientation. A film whose grains are far smaller than its thickness would pass 37%, by Bruggeman's effective medium. We haven't tested either model of the grains against a measured film, and grains of a size between them can give a value outside both.", "The free electrons' plasma energy is 5.22 eV (6.4 across c and 0.4 along c). The plasmon is given for light polarised across c, where the crystal conducts best. With the transitions between bands, the lowest plasmon lies at 3.19 eV, where that polarisation's ε₁ rises through zero and ε₂, with the free electrons' part, is 2.3. With such a loss a zero counts only if its width is under a fifth of its energy, and this one's width is 0.59 eV. By axis, the lowest plasmons are: 3.19 eV across c and 5.96 eV along c.", "Up to 8 eV, the mean ε₂ of the transitions between bands has local peaks of 9.2 at 1.4 eV and 10 at 2.0 eV. For light polarised across c, the ε₂ of the transitions between bands is already over 1 at 0.3 eV, the lowest energy that is looked at, so no onset is given. It is over 1 at the plasmon, so no clear window, in which it would stay under 1, opens there.", "At 633 nm, by axis, ε is −5.6 + 11i across c and 14 + 11i along c. Depending on the polarisation, it reflects 57% across c and 40% along c, a contrast of 16 points by the unrounded values.", "Between 0.5 and 5 eV, a small sphere of it in water absorbs with its most prominent peak at 2.82 eV, where its cross-section for each volume is 70 μm² per μm³ and ε is −2.8 + 2.9i for the polarisation that absorbs most. The sphere's plasmon needs ε₁ near −3.5 and a small ε₂.", "From 0.3 eV, the lowest energy that is looked at, to 1.76 eV the crystal is hyperbolic: ε₁ is negative for one polarisation and positive for another, and in both larger in size than ε₂. The loss matters least at 0.64 eV, where ε is −93 + 29i across c and 14 + 1.2i along c. Its upper end is set by the negative ε₁, and just beyond it ε is −6.9 + 6.9i across c."]}, "run_times": {"this_property": ["r²SCAN single point with independent-particle optics (8 atoms, 512 k-points, 92 bands, k·p interpolation between the k-points): 58 s on 4 vCPUs (AMD EPYC)."]}}